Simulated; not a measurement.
{"formula": "La3AlC", "space_group": "Pm-3m", "property": "surface energy and work function", "of": {"face": "(1 1 1)", "terminations": ["C, with La3Al at 1.51 Å beneath it as cut", "La3Al, with C at 1.51 Å beneath it as cut"]}, "method": {"name": "r²SCAN on a slab", "program": "dft", "known_error": "In our r²SCAN tests, work functions were 0.2 eV too low on average and up to 0.7 (37 faces of 16 crystals), and five elements' mean surface energies within 21% of measurement; compounds' are untested."}, "notes": ["The surface stress is rough: in our test on one face of a metal, it went from 0.8 to 1.9 N/m with the mesh and the thickness.", "The cut breaks 12.7 La–Al (3.69 Å), 12.7 La–La (3.69 Å) and 6.4 La–C (2.61 Å) bonds per nm², for the two new faces together.", "The slab's two sides differ, so its energy and stress are their means, and any pair of numbers is in the order of the terminations.", "The slab is bare and stoichiometric. A learned potential (PET-OMat) chose its cut and starting positions, from which r²SCAN relaxed it, with its middle held. A reconstruction may have been missed, and no other thickness was tried."], "caution": "Some of these results are doubtful; see the notes after them.", "values": {"mean_surface_energy_J_per_m2": 0.83, "work_function_eV": [2.81, 2.98], "mean_tensile_surface_stress_averaged_over_directions_N_per_m": 1.3, "outer_atoms_move_out_from_slab_middle_A": [{"C": -2.5}, {"Al": -0.36, "La": -0.21}]}, "structure": {"cell": {"a": 5.219}, "sites": [["La", "3c", 0, 0.5, 0.5], ["Al", "1a", 0, 0, 0], ["C", "1b", 0.5, 0.5, 0.5]], "relaxed_in": "r²SCAN", "starting_structure": "a calculated one from the Materials Project", "slab": {"atoms": 25, "thickness_A": 15.1, "surface_cell": {"a": 7.38, "b": 7.38, "gamma": 60.0}}}, "ground_state": {"method": "r²SCAN", "program": "dft", "energy_above_hull_meV_per_atom": 37, "magnetic_order": "none"}, "notes_on_the_results": {"notes": ["Relaxing forms new Al–C bonds of 2.02 Å.", "It moves C atoms by up to 2.5 Å, so the values are of a face that has rearranged, and may no longer end as it was cut.", "Another cut of this face gives 0.82 J/m²."]}, "run_times": {"this_property": ["The learned potential PET-OMat, first guess at the structure, which DFT may not use (5 atoms): 10 s on 4 vCPUs (AMD EPYC).", "The learned potential PET-OMat, screening and relaxations of candidate slabs, 3 runs (at most 112 atoms): from 52 s (1 face) to 3.6 min (7 faces) on 16 vCPUs (AMD EPYC), summing to 5.7 min.", "r²SCAN relaxation in a fixed cell, 4 runs (cell with vacuum): from 23 s (15 atoms, 49 k-points, 6 steps) to 3.1 min (50 atoms, 15 k-points, 11 steps) on 16 vCPUs (AMD EPYC), summing to 4.7 min.", "r²SCAN single point, 4 runs: from 17 s (5 atoms, 1,573 k-points) to 57 s (15 atoms, 121 k-points, cell with vacuum) on 4 vCPUs (AMD EPYC), summing to 2.7 min.", "r²SCAN single point, 4 runs: from 30 s (25 atoms, 64 k-points, cell with vacuum) to 2.5 min (50 atoms, 40 k-points, cell with vacuum) on 16 vCPUs (AMD EPYC), summing to 4.4 min.", "Together these used 4.1 vCPU-hours.", "These runs were for 4 cuts of its faces together."]}}